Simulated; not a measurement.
{"material": "amorphous SiO₂/largely crystalline HfO₂ with an oxide layer of 50% Mo and 50% P", "family": "dipole layers between amorphous silica and largely crystalline hafnia", "design": {"dopant": "Mo", "codopant": "P", "share": 50}, "added_cations_1e14_per_cm2": {"Mo": 3.63, "P": 3.63}, "method": "Learned potentials made this structure. NEP89 quenched the two films, and PET-MAD relaxed them, and then, with every mass set to 25 u, melted the middle of the stack at 5000 K, held it at 3200 K for 4.5 ps, cooled it to 1400 K in 9 ps and then to 100 K, and relaxed it. r²SCAN at 500 eV (PAW, Γ point, dipole correction) then relaxed it for up to 12 steps, towards 0.12 eV/Å. Atoms tagged 0 stayed where the potentials put them, and those tagged 2 moved as one body. The undoped stacks' and crystalline oxides' values were calculated beforehand in the DFT code, with the same PAW files. A threshold shift is the vacuum step of a blank, which is the same stack with a layer of HfO₂, less this stack's. In trials with P alone, no chain of bonds joined the silica to the hafnia in 3 of 16 cells. The shift of such a cell is that of two separate faces with the oxide between them, and not of a bonded gate stack.", "check_against_measurements": "This method missed its check: for six elements, differences between mean shifts were 0.32 V off, where 0.25 was allowed and predicting no change gives 0.44. That supports a large change's direction, and not its size. The other quantities are unchecked. No measured shift was compared for Mo. No measured shift was compared for P.", "limits": "There is no silicon channel, gate metal or fixed charge, and the layer was put at the interface by hand. The potentials have no explicit long-range electrostatics. PET-MAD's energies favour large dipoles more than r²SCAN's do, so it probably exaggerates differences between layers. The slab's free faces can set its gap. The melt's height is fixed by an assumed volume for each oxide, which the added thickness mostly repeats.", "note": "This is one small glass. Its step scatters from glass to glass by 0.6 to 1.2 V, depending on the layer, so only the mean of many is a prediction. A state's shares are as the DFT code divides it among the atoms, and another division would give other shares.", "zero_of_the_shifts": "The blank only adds HfO₂ to HfO₂, which should shift nothing, yet its vacuum step lies 0.26 ± 0.05 V from that of the stack with no layer, for an unknown cause. So the zero of these shifts is unsure by about that much, and those from the blank were mostly more negative than the measured ones.", "threshold_shift_of_all_cells_V": {"mean": -0.335, "standard_error": 0.084, "cells": 124, "mean_from_the_stack_with_no_layer": -0.061}, "r2SCAN": {"vacuum_step_hafnia_less_silica_eV": -0.275, "slab_gap_eV": 1.335, "highest_filled_state_shares": {"O": 0.95, "Si": 0.0, "Hf": 0.05, "Mo": 0.0, "P": 0.0}, "lowest_empty_state_shares": {"O": 0.37, "Si": 0.03, "Hf": 0.0, "Mo": 0.6, "P": 0.0}, "threshold_shift_V": -0.701, "largest_force_left_eV_per_angstrom": 0.117, "dopants": {"Mo": {"effective_coordination_number": 4.01, "oxygen_bond_angstrom": 1.78, "share_of_its_oxygens_on_Si": 0.17, "share_of_its_oxygens_on_Hf": 0.5}, "P": {"effective_coordination_number": 3.91, "oxygen_bond_angstrom": 1.543, "share_of_its_oxygens_on_Si": 0.13, "share_of_its_oxygens_on_Hf": 0.67}}, "Si_O_Si_bridges": 45, "oxygens_on_one_Si": 6, "O_O_bonds": 0}, "structure_from_the_learned_potentials": {"cell_angstrom": [10.5, 10.5, 31.0], "elements": "O O O O O O Si O Si Si Si O O O O O Si Si Si O O O O O O Si Si Si O O O Si O O O O Si O O O O Si O O O O Si Si O O Si Si O O Si O O O O O Si Si Si Si O O O Si O O O Si O O Hf O O Hf O Hf O O O Hf O Hf O O O O Hf O Hf Hf Hf Hf O O O O O O Hf O O O Hf O Hf O O O O Hf O O Hf Hf O O O Hf O O Hf O Hf O O O Hf Hf O O O Hf Hf O O O O Hf O O Mo O P O P O O O O O Mo O O O Mo O O O O Mo O O O O O O O P O P", "tags": "101110011011010001010010011000100001011110010000100011110011111001010101211122122221221112212111211211222111121122221212211221122111221221112221111111111111111111111111111111", "positions_angstrom": [[7.817, 2.61, 9.99], [5.072, 6.774, 6.634], [5.924, 2.935, 11.905], [8.169, 4.282, 11.971], [1.116, 8.336, 12.094], [7.881, 7.636, 6.296], [1.552, 8.604, 6.639], [5.08, 6.756, 10.379], [4.71, 5.3, 9.644], [4.148, 9.952, 6.472], [8.101, 0.022, 11.756], [6.283, 5.154, 9.14], [2.979, 3.093, 6.541], [3.374, 2.321, 12.368], [3.766, 5.393, 8.364], [9.77, 1.144, 8.728], [4.413, 2.364, 6.772], [6.768, 8.759, 13.837], [8.202, 1.289, 9.132], [4.061, 4.191, 10.599], [1.189, 4.68, 8.123], [5.832, 3.13, 6.464], [1.506, 0.485, 12.107], [2.469, 7.542, 7.504], [9.342, 5.638, 5.575], [0.957, 6.794, 11.651], [3.102, 0.771, 11.999], [9.357, 4.074, 6.022], [6.7, 7.83, 8.488], [0.802, 9.751, 7.502], [1.121, 6.576, 10.052], [0.252, 5.694, 8.984], [4.373, 0.968, 5.924], [9.897, 6.681, 7.983], [2.63, 5.498, 6.04], [7.852, 6.664, 10.677], [3.447, 0.871, 8.926], [8.032, 1.541, 12.333], [0.584, 9.773, 10.01], [6.662, 7.096, 13.652], [10.002, 6.222, 12.125], [7.42, 2.819, 6.744], [1.883, 1.278, 8.742], [4.97, 6.03, 15.15], [0.444, 3.66, 5.934], [4.423, 2.023, 8.361], [1.805, 4.212, 6.666], [0.62, 0.262, 8.742], [2.736, 3.285, 19.308], [3.784, 10.035, 8.064], [9.432, 7.019, 6.443], [6.34, 7.835, 6.91], [3.814, 10.269, 13.028], [9.691, 4.884, 9.907], [6.592, 6.706, 9.666], [3.396, 7.835, 13.972], [8.34, 2.939, 5.336], [7.462, 1.465, 7.678], [4.296, 4.608, 13.163], [3.689, 0.547, 10.498], [4.423, 3.48, 12.008], [8.892, 5.494, 11.178], [3.831, 9.402, 14.396], [3.541, 6.37, 7.089], [8.438, 3.956, 7.42], [7.824, 0.045, 10.138], [2.795, 9.296, 5.766], [7.491, 2.866, 11.555], [5.598, 9.187, 6.346], [2.891, 9.889, 15.566], [0.24, 7.899, 5.9], [0.563, 9.774, 11.612], [7.752, 3.146, 23.646], [6.002, 4.893, 22.306], [2.536, 6.692, 21.535], [0.316, 9.702, 18.455], [7.751, 10.147, 23.646], [3.913, 1.392, 24.143], [2.506, 5.513, 17.66], [1.248, 6.641, 25.238], [7.795, 1.394, 25.603], [10.28, 6.643, 23.844], [10.279, 3.143, 23.846], [6.798, 3.119, 21.677], [2.542, 4.892, 25.614], [1.248, 3.141, 25.238], [3.611, 8.371, 22.066], [2.856, 10.07, 19.494], [0.586, 0.135, 21.155], [7.795, 4.894, 25.601], [6.502, 3.141, 25.233], [6.927, 5.976, 19.853], [9.165, 4.892, 24.13], [3.072, 3.078, 21.291], [2.241, 10.052, 17.589], [7.364, 9.96, 21.571], [0.102, 1.392, 25.659], [3.326, 4.89, 22.058], [9.199, 1.544, 21.917], [5.356, 1.391, 25.664], [5.527, 3.141, 17.357], [9.151, 2.386, 17.211], [1.248, 10.141, 25.239], [0.101, 4.893, 25.66], [2.502, 6.645, 23.657], [5.096, 5.891, 17.799], [9.019, 4.782, 16.362], [1.315, 5.401, 20.158], [5.986, 4.343, 18.897], [10.278, 10.142, 23.847], [3.994, 0.741, 17.498], [5.041, 3.37, 20.449], [5.026, 10.142, 23.851], [6.502, 6.641, 25.232], [2.543, 1.395, 25.615], [5.355, 8.391, 25.664], [9.105, 0.386, 18.093], [9.165, 1.392, 24.131], [3.525, 1.255, 21.951], [2.5, 3.146, 23.655], [7.753, 6.646, 23.646], [6.924, 6.496, 21.784], [0.32, 0.834, 16.411], [2.543, 8.394, 25.612], [3.914, 8.392, 24.141], [8.974, 8.572, 21.982], [10.059, 8.71, 20.229], [5.355, 4.892, 25.664], [7.794, 8.393, 25.6], [5.599, 1.359, 15.228], [2.576, 9.98, 21.41], [8.846, 5.197, 19.676], [0.101, 8.391, 25.66], [5.026, 3.142, 23.851], [6.895, 7.269, 16.15], [6.502, 10.141, 25.233], [9.166, 8.392, 24.13], [8.577, 8.967, 17.162], [7.745, 4.846, 17.777], [6.257, 8.384, 21.596], [5.027, 6.641, 23.849], [3.913, 4.891, 24.142], [2.5, 10.148, 23.656], [8.687, 5.131, 21.728], [5.548, 1.399, 16.924], [7.008, 9.542, 12.467], [10.43, 1.539, 20.97], [3.872, 6.768, 20.044], [6.441, 6.252, 14.972], [9.309, 6.829, 15.951], [1.266, 8.186, 21.13], [8.444, 10.013, 19.813], [9.451, 7.045, 19.507], [2.245, 5.47, 15.044], [4.338, 7.379, 18.424], [7.376, 5.069, 15.008], [10.308, 3.39, 15.406], [9.964, 1.684, 19.522], [1.579, 4.487, 18.602], [10.243, 4.819, 18.058], [8.162, 8.836, 14.738], [1.248, 2.864, 17.378], [7.59, 3.419, 19.876], [3.305, 6.013, 13.892], [2.935, 8.149, 17.546], [5.456, 9.192, 14.655], [7.052, 0.679, 17.609], [6.419, 1.193, 21.722], [5.531, 8.558, 18.577], [2.164, 6.013, 12.418], [9.553, 9.944, 12.135], [0.064, 2.353, 16.538], [0.979, 2.602, 21.282], [8.337, 8.005, 16.07]]}, "structure_after_r2SCAN": {"cell_angstrom": [10.5, 10.5, 31.0], "elements": "O O O O O O Si O Si Si Si O O O O O Si Si Si O O O O O O Si Si Si O O O Si O O O O Si O O O O Si O O O O Si Si O O Si Si O O Si O O O O O Si Si Si Si O O O Si O O O Si O O Hf O O Hf O Hf O O O Hf O Hf O O O O Hf O Hf Hf Hf Hf O O O O O O Hf O O O Hf O Hf O O O O Hf O O Hf Hf O O O Hf O O Hf O Hf O O O Hf Hf O O O Hf Hf O O O O Hf O O Mo O P O P O O O O O Mo O O O Mo O O O O Mo O O O O O O O P O P", "tags": "101110011011010001010010011000100001011110010000100011110011111001010101211122122221221112212111211211222111121122221212211221122111221221112221111111111111111111111111111111", "positions_angstrom": [[7.823, 2.621, 9.972], [5.072, 6.774, 6.634], [5.946, 2.937, 11.881], [8.178, 4.306, 11.957], [1.136, 8.34, 12.082], [7.881, 7.636, 6.296], [1.552, 8.604, 6.639], [5.088, 6.766, 10.374], [4.716, 5.31, 9.646], [4.148, 9.952, 6.472], [8.147, 0.06, 11.756], [6.287, 5.164, 9.131], [2.979, 3.093, 6.541], [3.41, 2.342, 12.377], [3.766, 5.393, 8.364], [9.77, 1.144, 8.728], [4.413, 2.364, 6.772], [6.864, 8.871, 13.878], [8.202, 1.289, 9.132], [4.08, 4.205, 10.608], [1.189, 4.68, 8.123], [5.832, 3.13, 6.464], [1.562, 0.484, 12.114], [2.469, 7.542, 7.504], [9.342, 5.638, 5.575], [1.01, 6.789, 11.666], [3.152, 0.791, 12.001], [9.357, 4.074, 6.022], [6.7, 7.83, 8.488], [0.802, 9.751, 7.502], [1.144, 6.549, 10.058], [0.252, 5.694, 8.984], [4.373, 0.968, 5.924], [9.897, 6.681, 7.983], [2.63, 5.498, 6.04], [7.868, 6.678, 10.671], [3.447, 0.871, 8.926], [8.095, 1.584, 12.313], [0.615, 9.78, 10.009], [6.787, 7.216, 13.672], [10.046, 6.215, 12.116], [7.42, 2.819, 6.744], [1.883, 1.278, 8.742], [5.129, 6.097, 15.127], [0.444, 3.66, 5.934], [4.423, 2.023, 8.361], [1.805, 4.212, 6.666], [0.62, 0.262, 8.742], [3.05, 3.71, 19.296], [3.784, 10.035, 8.064], [9.432, 7.019, 6.443], [6.34, 7.835, 6.91], [3.912, 10.288, 12.985], [9.684, 4.891, 9.895], [6.6, 6.709, 9.671], [3.517, 7.901, 14.004], [8.34, 2.939, 5.336], [7.462, 1.465, 7.678], [4.374, 4.649, 13.162], [3.711, 0.57, 10.489], [4.457, 3.506, 12.024], [8.914, 5.514, 11.178], [3.931, 9.487, 14.396], [3.541, 6.37, 7.089], [8.438, 3.956, 7.42], [7.839, 0.054, 10.141], [2.795, 9.296, 5.766], [7.513, 2.888, 11.541], [5.598, 9.187, 6.346], [2.989, 10.041, 15.524], [0.24, 7.899, 5.9], [0.607, 9.786, 11.613], [7.997, 3.505, 23.656], [6.259, 5.254, 22.34], [2.772, 7.052, 21.56], [0.505, 9.974, 18.434], [7.996, 10.506, 23.657], [4.158, 1.751, 24.154], [2.659, 5.904, 17.673], [1.493, 7.0, 25.249], [8.04, 1.753, 25.614], [10.525, 7.002, 23.855], [10.524, 3.502, 23.857], [7.02, 3.45, 21.726], [2.788, 5.251, 25.625], [1.493, 3.5, 25.249], [3.832, 8.738, 22.069], [3.046, 10.468, 19.473], [0.818, 0.483, 21.156], [8.04, 5.252, 25.612], [6.747, 3.5, 25.244], [7.137, 6.262, 19.863], [9.41, 5.251, 24.141], [3.306, 3.443, 21.292], [2.436, 10.341, 17.582], [7.602, 10.298, 21.592], [0.347, 1.75, 25.67], [3.57, 5.25, 22.06], [9.448, 1.905, 21.913], [5.601, 1.75, 25.675], [5.749, 3.357, 17.404], [9.403, 2.702, 17.162], [1.493, 10.5, 25.25], [0.346, 5.252, 25.671], [2.747, 7.004, 23.668], [5.276, 6.12, 17.809], [9.218, 4.948, 16.413], [1.527, 5.742, 20.195], [6.188, 4.615, 18.929], [10.523, 10.5, 23.858], [4.242, 0.938, 17.368], [5.278, 3.685, 20.52], [5.271, 10.5, 23.862], [6.747, 6.999, 25.243], [2.788, 1.754, 25.626], [5.6, 8.749, 25.674], [9.322, 0.667, 18.098], [9.41, 1.751, 24.142], [3.735, 1.618, 21.953], [2.745, 3.505, 23.666], [7.998, 7.004, 23.656], [7.18, 6.84, 21.792], [0.616, 1.14, 16.429], [2.788, 8.753, 25.623], [4.16, 8.75, 24.152], [9.21, 8.911, 21.986], [10.277, 9.008, 20.236], [5.6, 5.25, 25.674], [8.039, 8.752, 25.611], [5.866, 1.655, 15.166], [2.812, 10.344, 21.407], [9.054, 5.493, 19.703], [0.346, 8.749, 25.671], [5.271, 3.5, 23.862], [7.038, 7.42, 16.151], [6.747, 10.499, 25.244], [9.411, 8.75, 24.141], [8.722, 9.168, 17.157], [7.934, 5.085, 17.795], [6.497, 8.731, 21.614], [5.272, 7.0, 23.86], [4.158, 5.25, 24.153], [2.745, 10.506, 23.667], [8.946, 5.482, 21.737], [5.792, 1.65, 16.861], [7.054, 9.607, 12.475], [10.658, 1.876, 20.946], [4.121, 7.117, 20.07], [6.6, 6.369, 14.999], [9.466, 7.025, 15.948], [1.515, 8.538, 21.092], [8.662, 10.332, 19.804], [9.647, 7.35, 19.538], [2.405, 5.55, 15.106], [4.575, 7.647, 18.427], [7.554, 5.205, 15.032], [10.636, 3.665, 15.402], [10.169, 1.988, 19.499], [1.797, 4.841, 18.642], [10.444, 5.108, 18.085], [8.269, 9.001, 14.741], [1.493, 3.175, 17.444], [7.81, 3.727, 19.924], [3.425, 6.078, 13.917], [3.177, 8.463, 17.595], [5.552, 9.325, 14.69], [7.305, 0.941, 17.535], [6.653, 1.521, 21.77], [5.797, 8.802, 18.52], [2.235, 6.069, 12.46], [9.599, 9.983, 12.121], [0.357, 2.653, 16.553], [1.205, 2.959, 21.2], [8.484, 8.185, 16.085]]}, "run_times": ["melt and quench of 2 cells with the learned potential PET-MAD, 64 runs (174 atoms): 2,265 to 5,448 s each on 4 vCPUs (AMD EPYC, Intel Xeon).", "r²SCAN relaxation, 127 runs (174 atoms): 117 to 1,138 s each on 16 vCPUs (AMD EPYC, Intel Xeon).", "HSE06 single point, 4 runs (174 atoms): 547 to 857 s each on 16 vCPUs (AMD EPYC)."]}